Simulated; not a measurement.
{"title": "Si₂H₆(g) + H* → Si₂H₅* + H₂(g), at a surface Ge atom on H-covered Ge(001)-2×1", "sort": "exchange with a surface group", "process": "epitaxy on Ge from the vapour, or its doping, pretreatment or contamination", "equation": "Si₂H₆(g) + H* → Si₂H₅* + H₂(g)", "surface": "H-covered Ge(001)-2×1: rows of dimers, eight to a cell. Each dangling bond bears H. The site is a surface Ge atom. In the equation, * marks a group on the surface.", "molecules": ["disilane"], "series": [{"series": "exchange with a surface group, as the reaction changes (crystal: Ge; face: (001)-2×1; cover of the other sites: H; at a surface Ge atom)", "what_changes": "the reaction", "here": "Si₂H₆(g) + H* → Si₂H₅* + H₂(g)"}, {"series": "exchange with a surface group, as the crystal changes (reaction: Si₂H₆(g) + H* → Si₂H₅* + H₂(g); face: (001)-2×1; cover of the other sites: H)", "what_changes": "the crystal", "here": "Ge, at a surface Ge atom"}, {"series": "exchange with a surface group, as the face changes (reaction: Si₂H₆(g) + H* → Si₂H₅* + H₂(g); crystal: Ge; cover of the other sites: H; at a surface Ge atom)", "what_changes": "the face", "here": "(001)-2×1"}, {"series": "exchange with a surface group, as the site's atoms change (reaction: Si₂H₆(g) + H* → Si₂H₅* + H₂(g); crystal: Ge; face: (001)-2×1; cover of the other sites: H)", "what_changes": "the site's atoms", "here": "at a surface Ge atom"}], "method": {"slab": "The slab has 7 atomic layers, and was built at the bulk's r²SCAN+rVV10 lattice constants. Its lowest two layers are held, as is the underside's ending of H. The top's reconstruction and cover were chosen, and weren't tested against others. For this record DFT relaxed all but the 64 held atoms of the slab's 160 (Ge₁₁₂H₄₈), in a periodic cell of 16.00 by 16.00 Å at 90° (2.56 nm²) that is 32.5 Å high.", "dft": "Plane-wave PAW DFT in our DFT code, with a cutoff of 510 eV (around which the plane waves fade out), the single k-point (0.25, 0.25), Gaussian smearing of 0.02 eV and a dipole correction. Each gas is one molecule in a box, at the same cutoff. Structures were converged on r²SCAN+rVV10's own forces, to 0.03 eV/Å unless a doubt says otherwise, by our optimiser, in which a learned potential only chooses the next point. Each energy is then a single point with a search for lower electronic states, magnetic ones included. The values in HSE06-D3(BJ), rev-vdW-DF2, RPBE and ωB97M-V are such single points on r²SCAN+rVV10's structures, and not those methods' own minima or saddles. RPBE has no dispersion term, so can put a state that dispersion binds, as it does a large adsorbed molecule, far too high.", "search": "Paths were searched with the potential PET-MAD (PET-MAD-S 1.6, learned from r²SCAN without spin), with D3(BJ) added. From 2 choices of reacting atoms it relaxed 112 poses with the bonds half made, tried to climb from 17 of them to saddles, and drove the bonds from 10 other starts, and found 6 paths, repeats included. The choices were of these sorts: the two bonds swap partners; the molecule's Si atom gives one of its own H atoms to the leaving group, and takes the surface's. 3 of the lowest paths were then tried in DFT. The record gives one that runs downhill from the gas if there is one, and otherwise the lowest, preferring those without side reactions. Each saddle has a negative curvature in DFT, and was followed down on both sides. A lower path, or another reaction altogether, may exist. Any barrier between the gas and the path's start wasn't searched for in DFT.", "clusters": "A value “on a cluster” is the slab's in ωB97M-V, plus the named method's less ωB97M-V's on H16Ge4Si2, which is cut from each structure around the reacting atoms, with H on its 8 cut bonds. A gas is its own cluster. Those runs are our DFT code's, all-electron and scalar-relativistic, with the functionals in x2c-TZVPPall with added diffuse functions, and with no counterpoise correction. CCSD(T) is on restricted Hartree–Fock orbitals, with a frozen core and frozen natural orbitals, in x2c-TZVPPall, and MP2 adds the step to x2c-QZVPPall with diffuse functions, without extrapolating. Whatever the cluster leaves out, such as most of a molecule's binding by dispersion, stays the hybrid's. As a test of the cut, the change from r²SCAN+rVV10 to ωB97M-V in the barrier differs by 0.03 eV between cluster and slab, or 1% of that value.", "zero_point_terms": "They are harmonic, from the vibrations of 14 atoms at and around the reacting bonds, with all the others held. Each is for r²SCAN+rVV10's own states, and needn't suit a method whose value is between others.", "warnings": "The optimiser's points go through the program's interface for dynamics, which can warn of a trajectory's energy whenever the search jumps to an unrelated structure. A real change of electronic state at a given structure shows against its single point, and is then listed as a doubt."}, "known_errors": ["This sort of step hasn't been checked against measurements. Where 17 of our saddles' energies from the gas were set against experiments, mostly for small molecules on silicon and metals, r²SCAN+rVV10 was off by 0.38 eV on average (70% of their mean size), and too low in 16. On the same structures the error was 0.30 eV (55%) in rev-vdW-DF2, 0.28 eV (51%) in RPBE.", "In 94 random steps of this kind, a second search with two to four times the tries found a path more than 0.1 eV lower, or one with no barrier, in 6, where barriers averaged 1.0 eV. Six slower ones hadn't ended, and neither search can find a mechanism that wasn't among its routes.", "On our structures, mostly of non-metals, VASP's single points repeated 133 of r²SCAN+rVV10's barriers to 0.008 eV on average (1% of their mean size), and 159 reaction energies to 0.012 eV (1%). A finer k-mesh moved such values by under 0.01 eV on average (under 1%), and by 0.17 eV at most.", "Energies are electronic ones, extrapolated to no smearing, with no zero-point, thermal or entropy terms and no spin–orbit coupling. They hold for this slab and coverage, and the slab's size wasn't varied for this case."], "reacting_bonds": {"site_and_mechanism": "the molecule's Si atom gives one of its own H atoms to the leaving group, and takes the surface's", "bonds_to_form": ["Si162–Ge11", "Si162–H159", "H164–H163"], "bonds_to_break": ["Si162–H163", "Si162–H164", "Ge11–H159"]}, "outcome": "One saddle was found on the path.", "values": [{"quantity": "barrier", "definition": "The energy of the saddle less that of the adsorbed complex. The path itself starts 0.07 eV above the latter, and no barrier between those two was calculated.", "eV": {"r²SCAN+rVV10": 2.19, "CCSD(T) on a cluster": 2.41, "HSE06-D3(BJ)": 2.26, "rev-vdW-DF2": 2.09, "RPBE": 1.93, "ωB97M-V": 2.34}, "agreement": "The slab's 4 methods with dispersion span 0.25 eV, or 11% of r²SCAN+rVV10's value.", "zero_point_term_to_add_eV": {"r²SCAN+rVV10": -0.11}}, {"quantity": "saddle's energy from the gas", "definition": "The energy of the saddle less that of the reactants apart. It's negative where the saddle lies below the gas's level.", "eV": {"r²SCAN+rVV10": 1.82, "CCSD(T) on a cluster": 1.91, "HSE06-D3(BJ)": 1.7, "rev-vdW-DF2": 1.74, "RPBE": 2.29, "ωB97M-V": 1.84}, "agreement": "The slab's 4 methods with dispersion agree on the sign, and span 0.14 eV, or 8% of r²SCAN+rVV10's value. RPBE, without dispersion, has the same sign as r²SCAN+rVV10.", "zero_point_term_to_add_eV": {"r²SCAN+rVV10": -0.08}}, {"quantity": "reverse barrier", "definition": "The energy of the saddle less that of the path's end.", "eV": {"r²SCAN+rVV10": 2.33, "CCSD(T) on a cluster": 2.49, "HSE06-D3(BJ)": 2.41, "rev-vdW-DF2": 2.28, "RPBE": 2.2, "ωB97M-V": 2.36}, "agreement": "The slab's 4 methods with dispersion span 0.13 eV, or 6% of r²SCAN+rVV10's value.", "zero_point_term_to_add_eV": {"r²SCAN+rVV10": -0.02}}, {"quantity": "largest rise", "definition": "Each method's own largest rise from one state to a later one, between the reactants and the products, among the states that it calculated. In r²SCAN+rVV10 it's from the adsorbed complex to the saddle.", "eV": {"r²SCAN+rVV10": 2.19, "CCSD(T) on a cluster": 2.41, "HSE06-D3(BJ)": 2.26, "rev-vdW-DF2": 2.09, "RPBE": 2.29, "ωB97M-V": 2.34}, "agreement": "The slab's 4 methods with dispersion span 0.25 eV, or 11% of r²SCAN+rVV10's value.", "zero_point_term_to_add_eV": {"r²SCAN+rVV10": -0.11}}, {"quantity": "adsorption energy", "definition": "The energy of the adsorbed complex less that of the reactants apart. It's negative where the gas binds, before it reacts. Only places near the reacting sites were searched.", "eV": {"r²SCAN+rVV10": -0.37, "CCSD(T) on a cluster": -0.49, "HSE06-D3(BJ)": -0.56, "rev-vdW-DF2": -0.34, "RPBE": 0.36, "ωB97M-V": -0.51}, "agreement": "The slab's 4 methods with dispersion agree on the sign, and span 0.22 eV, or 59% of r²SCAN+rVV10's value. RPBE, without dispersion, has the opposite sign to r²SCAN+rVV10.", "zero_point_term_to_add_eV": {"r²SCAN+rVV10": 0.04}}, {"quantity": "reaction energy", "definition": "The energy of the products apart less that of the reactants apart. It's negative where the step releases energy. The surface after was relaxed from this path's end, and may not be in its lowest form.", "eV": {"r²SCAN+rVV10": -0.46, "CCSD(T) on a cluster": -0.5, "HSE06-D3(BJ)": -0.63, "rev-vdW-DF2": -0.49, "RPBE": 0.02, "ωB97M-V": -0.44}, "agreement": "The slab's 4 methods with dispersion agree on the sign, and span 0.19 eV, or 41% of r²SCAN+rVV10's value.", "zero_point_term_to_add_eV": {"r²SCAN+rVV10": -0.1}}, {"quantity": "reaction energy before anything leaves", "definition": "The energy of the path's end less that of the reactants apart.", "eV": {"r²SCAN+rVV10": -0.5, "CCSD(T) on a cluster": -0.57, "HSE06-D3(BJ)": -0.71, "rev-vdW-DF2": -0.53, "RPBE": 0.09, "ωB97M-V": -0.52}, "agreement": "The slab's 4 methods with dispersion agree on the sign, and span 0.21 eV, or 42% of r²SCAN+rVV10's value. RPBE, without dispersion, has the opposite sign to r²SCAN+rVV10.", "zero_point_term_to_add_eV": {"r²SCAN+rVV10": -0.05}}, {"quantity": "desorption energy of what leaves", "definition": "The energy of the products apart less that of the path's end. It includes the surface's relaxation afterwards, and no barrier to it was searched for.", "eV": {"r²SCAN+rVV10": 0.05, "CCSD(T) on a cluster": 0.07, "HSE06-D3(BJ)": 0.08, "rev-vdW-DF2": 0.05, "RPBE": -0.07, "ωB97M-V": 0.08}, "agreement": "The slab's 4 methods with dispersion agree on the sign, and span 0.03 eV. RPBE, without dispersion, has the opposite sign to r²SCAN+rVV10.", "zero_point_term_to_add_eV": {"r²SCAN+rVV10": -0.04}}], "rate_constants": {"about": "log₁₀ of rates in s⁻¹ over one saddle at one site, by harmonic transition-state theory. Each takes its method's energies, and r²SCAN+rVV10's quantum vibrations of the atoms that the zero-point terms cover, with those under 50 cm⁻¹ raised to that. The spread is that of the methods with dispersion. It isn't the whole error, since tunnelling, other paths, anharmonic motion and the other atoms' entropy are left out. None is given where a barrier is too low for the theory, or from a molecule that the method binds by under 3kT. They haven't been checked against measurements, and aren't rates of growth or etching.", "tables": [{"of": "From the gas over the saddle. It's for a free site and an ideal gas at 1 Torr, and holds while adsorbed molecules mostly desorb again. None is given where they would mostly fill the site.", "rates": [{"celsius": 300, "log10_per_second": {"r²SCAN+rVV10": -12.6, "CCSD(T) on a cluster": -13.5, "HSE06-D3(BJ)": -11.5, "rev-vdW-DF2": -12.0, "RPBE": -16.8, "ωB97M-V": -12.8}, "spread_in_decades": 2.0}, {"celsius": 400, "log10_per_second": {"r²SCAN+rVV10": -10.2, "CCSD(T) on a cluster": -10.9, "HSE06-D3(BJ)": -9.3, "rev-vdW-DF2": -9.6, "RPBE": -13.7, "ωB97M-V": -10.3}, "spread_in_decades": 1.6}, {"celsius": 500, "log10_per_second": {"r²SCAN+rVV10": -8.4, "CCSD(T) on a cluster": -9.0, "HSE06-D3(BJ)": -7.6, "rev-vdW-DF2": -7.9, "RPBE": -11.5, "ωB97M-V": -8.5}, "spread_in_decades": 1.4}]}, {"of": "From the adsorbed complex over the saddle. The molecule can desorb instead, so this doesn't rank gases by how readily they react.", "rates": [{"celsius": 300, "log10_per_second": {"r²SCAN+rVV10": -4.9, "CCSD(T) on a cluster": -6.8, "HSE06-D3(BJ)": -5.4, "rev-vdW-DF2": -3.9, "RPBE": null, "ωB97M-V": -6.2}, "spread_in_decades": 2.9}, {"celsius": 400, "log10_per_second": {"r²SCAN+rVV10": -2.1, "CCSD(T) on a cluster": -3.7, "HSE06-D3(BJ)": -2.6, "rev-vdW-DF2": -1.3, "RPBE": null, "ωB97M-V": -3.2}, "spread_in_decades": 2.4}, {"celsius": 500, "log10_per_second": {"r²SCAN+rVV10": 0.0, "CCSD(T) on a cluster": -1.4, "HSE06-D3(BJ)": -0.4, "rev-vdW-DF2": 0.7, "RPBE": null, "ωB97M-V": -1.0}, "spread_in_decades": 2.1}]}]}, "states": {"about": "All of these are r²SCAN+rVV10's, unless a key names another method. An atom's number is its place in the cell, and a bonded neighbour is any atom within about 1.3 times the sum of the covalent radii, which at a saddle can be a mere contact. Energies count from the surface before the step, with any arriving gas far away. An imaginary wavenumber is from DFT's curvature along a direction that the optimiser's model gave, so its size is a lower limit. Stiff vibrations are the harmonic ones above 1300 cm⁻¹, of the atoms around the reacting bonds alone. Bader's charges are left out where their basins were doubtful, and on a slab with covalent bonds between like atoms, where their signs can mislead. Löwdin's are on another scale, and are too positive by the electrons that their orbitals miss, as their mean shows. A slab's gap and edges are those of the whole thin slab at its k-points, surface states and underside included, so they aren't the material's own. Those points omit Γ, so they can overstate even the slab's gap, and serve only to compare states. Where a molecule has no bound empty level, its LUMO is a state of its box. The dipole is the whole cell's, and is positive where its positive end is on top.", "in_order": [{"state": "the surface before the step", "is": "a minimum", "lengths_Å": {"Ge11–H159": 1.54}, "stiff_vibrations_per_cm": [2048, 2055], "bonded_neighbours_Å": {"Ge11": "H159 1.54, Ge23 2.45, Ge27 2.45, Ge12 2.50", "H159": "Ge11 1.54"}, "loewdin_charges_e": {"Ge11": 0.1, "H159": -0.02, "mean of all atoms": 0.03}, "gap_eV": {"r²SCAN+rVV10": 1.78, "HSE06-D3(BJ)": 2.17}, "band_edges_from_the_vacuum_eV": {"r²SCAN+rVV10": {"highest_filled": -5.12, "lowest_empty": -3.34}, "HSE06-D3(BJ)": {"highest_filled": -5.29, "lowest_empty": -3.12}}, "dipole_e_Å": 0.2}, {"state": "the arriving gas", "is": "a molecule of Si₂H₆", "lengths_Å": {"H164–H163": 2.41, "Si162–H163": 1.48, "Si162–H164": 1.48}, "stiff_vibrations_per_cm": [2209, 2214, 2215, 2216, 2224, 2225], "bonded_neighbours_Å": {"Si162": "H165 1.48, H164 1.48, H163 1.48, Si161 2.34", "H163": "Si162 1.48", "H164": "Si162 1.48"}, "loewdin_charges_e": {"Si162": 0.4, "H163": -0.07, "H164": -0.07, "mean of all atoms": 0.05}, "homo_lumo_gap_eV": {"r²SCAN+rVV10": 7.19, "HSE06-D3(BJ)": 7.45}}, {"state": "the adsorbed complex", "is": "a minimum off the path, the lowest that was found with the gas whole, which may lie at another site", "energy_eV": -0.37, "lengths_Å": {"H164–H163": 2.41, "Si162–H163": 1.49, "Si162–H164": 1.49, "Si162–H159": 2.84, "Si161–H154": 2.84}, "stiff_vibrations_per_cm": [2034, 2053, 2184, 2192, 2200, 2205, 2209, 2213], "bonded_neighbours_Å": {"H154": "Ge10 1.54", "H159": "Ge11 1.54", "Si161": "H167 1.49, H166 1.49, H168 1.49, Si162 2.35", "Si162": "H163 1.49, H164 1.49, H165 1.49, Si161 2.35", "H163": "Si162 1.49", "H164": "Si162 1.49"}, "loewdin_charges_e": {"H154": -0.04, "H159": -0.04, "Si161": 0.37, "Si162": 0.37, "H163": -0.06, "H164": -0.06, "mean of all atoms": 0.03}, "gap_eV": {"r²SCAN+rVV10": 1.78, "HSE06-D3(BJ)": 2.17}, "dipole_e_Å": 0.17}, {"state": "the path's start", "is": "a minimum", "energy_eV": -0.3, "lengths_Å": {"Si162–Ge11": 4.2, "Si162–H159": 2.93, "H164–H163": 2.41, "Si162–H163": 1.49, "Si162–H164": 1.49, "Ge11–H159": 1.54}}, {"state": "the saddle", "is": "a saddle", "energy_eV": 1.82, "lengths_Å": {"Si162–Ge11": 3.77, "Si162–H159": 2.66, "H164–H163": 1.1, "Si162–H163": 1.64, "Si162–H164": 1.55, "Ge11–H159": 1.54}, "angles_deg": {"H163–Si162–Ge11": 157, "H164–Si162–Ge11": 161, "H159–Ge11–Si162": 35, "H163–Si162–H159": 140, "H164–Si162–H159": 177, "Ge11–H159–Si162": 125, "Si162–H163–H164": 65, "Si162–H164–H163": 75}, "imaginary_wavenumber_per_cm": 892, "stiff_vibrations_per_cm": [1718, 2019, 2026, 2051, 2162, 2170, 2204, 2213], "bonded_neighbours_Å": {"Ge11": "H159 1.54, Ge27 2.44, Ge23 2.45, Ge12 2.50", "H159": "Ge11 1.54", "Si162": "H165 1.49, H164 1.55, H163 1.64, Si161 2.34", "H163": "Si162 1.64", "H164": "Si162 1.55"}, "loewdin_charges_e": {"Ge11": 0.1, "H159": -0.04, "Si162": 0.03, "H163": 0.12, "H164": 0.08, "mean of all atoms": 0.03}, "gap_eV": {"r²SCAN+rVV10": 1.77, "HSE06-D3(BJ)": 2.16}, "dipole_e_Å": 0.25}, {"state": "the path's end", "is": "a minimum", "energy_eV": -0.5, "lengths_Å": {"Si162–Ge11": 2.39, "Si162–H159": 1.49, "H164–H163": 0.74, "Si162–H163": 3.37, "Si162–H164": 3.62, "Ge11–H159": 3.14}, "stiff_vibrations_per_cm": [2050, 2172, 2193, 2196, 2208, 2221, 4394], "bonded_neighbours_Å": {"Ge11": "Si162 2.39, Ge27 2.45, Ge23 2.46, Ge12 2.50", "H159": "Si162 1.49", "Si162": "H165 1.49, H159 1.49, Si161 2.34, Ge11 2.39", "H163": "H164 0.74", "H164": "H163 0.74"}, "loewdin_charges_e": {"Ge11": -0.03, "H159": -0.06, "Si162": 0.27, "H163": 0.04, "H164": 0.02, "mean of all atoms": 0.03}, "gap_eV": {"r²SCAN+rVV10": 1.77, "HSE06-D3(BJ)": 2.16}, "dipole_e_Å": 0.23}, {"state": "the surface after the step", "is": "a minimum", "lengths_Å": {"Si162–Ge11": 2.39, "Si162–H159": 1.49, "Ge11–H159": 3.15}, "stiff_vibrations_per_cm": [2047, 2175, 2193, 2197, 2208, 2220], "bonded_neighbours_Å": {"Ge11": "Si162 2.39, Ge27 2.45, Ge23 2.46, Ge12 2.50", "H159": "Si162 1.49", "Si162": "H165 1.49, H159 1.49, Si161 2.34, Ge11 2.39"}, "loewdin_charges_e": {"Ge11": -0.03, "H159": -0.06, "Si162": 0.28, "mean of all atoms": 0.03}, "gap_eV": {"r²SCAN+rVV10": 1.77, "HSE06-D3(BJ)": 2.16}, "band_edges_from_the_vacuum_eV": {"r²SCAN+rVV10": {"highest_filled": -5.1, "lowest_empty": -3.33}, "HSE06-D3(BJ)": {"highest_filled": -5.27, "lowest_empty": -3.11}}, "dipole_e_Å": 0.22}, {"state": "the leaving gas", "is": "a molecule of H₂", "lengths_Å": {"H164–H163": 0.74}, "stiff_vibrations_per_cm": [4428], "bonded_neighbours_Å": {"H163": "H164 0.74", "H164": "H163 0.74"}, "loewdin_charges_e": {"H163": 0.04, "H164": 0.04, "mean of all atoms": 0.04}, "homo_lumo_gap_eV": {"r²SCAN+rVV10": 10.91, "HSE06-D3(BJ)": 11.49}}]}, "structures": {"about": "Positions in Å of the reacting groups and the atoms that hold them, with the vacuum along +z. The slab is periodic in its plane, so two bonded atoms may be printed a cell apart. The minima and saddles are r²SCAN+rVV10's.", "the path's start": "Ge11 8.75 8.01 15.32; Ge12 11.25 8.00 15.33; Ge23 8.12 6.00 14.08; Ge27 8.12 10.01 14.06; H159 8.20 8.05 16.76; Si161 6.16 5.58 18.09; Si162 8.14 6.31 19.11; H163 8.27 5.63 20.43; H164 9.33 5.98 18.29; H165 8.10 7.77 19.34; H166 6.10 5.96 16.65; H167 6.05 4.10 18.19; H168 4.99 6.19 18.78", "the saddle": "Ge11 8.75 8.02 15.31; Ge12 11.25 8.01 15.34; Ge23 8.11 5.99 14.10; Ge27 8.12 10.01 14.04; H159 8.19 8.10 16.75; Si161 6.41 5.84 18.16; Si162 8.64 6.32 18.67; H163 7.97 5.77 20.06; H164 8.94 5.33 19.82; H165 8.70 7.62 19.41; H166 6.20 5.99 16.69; H167 6.13 4.42 18.51; H168 5.41 6.71 18.83", "the path's end": "Ge11 8.73 8.01 15.37; Ge12 11.23 8.01 15.35; Ge23 8.12 6.01 14.08; Ge27 8.13 9.99 14.04; H159 6.70 9.39 17.32; Si161 6.33 6.34 17.97; Si162 7.62 8.23 17.47; H163 9.90 6.03 18.63; H164 10.30 5.87 18.03; H165 8.57 8.54 18.57; H166 5.80 5.77 16.70; H167 7.13 5.30 18.66; H168 5.18 6.70 18.84"}, "run_times": ["relaxations with the learned potential PET-MAD and D3(BJ) (160 atoms): 31 s on 8 vCPUs (AMD EPYC).", "search for the step's paths with the learned potential PET-MAD and D3(BJ) (168 atoms): 5,423 s on 16 vCPUs (AMD EPYC).", "r²SCAN+rVV10 relaxation in our DFT code, with the learned potential PET-MAD choosing the steps, 5 runs (160 to 168 atoms): 132 to 1,491 s each on 16 vCPUs (AMD EPYC, Intel Xeon).", "r²SCAN+rVV10 single point in our DFT code, with a search for lower electronic states, 8 runs (160 to 168 atoms): 268 to 1,187 s each on 16 vCPUs (AMD EPYC, Intel Xeon).", "r²SCAN+rVV10 relaxation of a molecule in our DFT code, with the learned potential PET-MAD choosing the steps, 2 runs (2 to 8 atoms): 16 to 35 s each on 8 vCPUs (AMD EPYC, Intel Xeon).", "r²SCAN+rVV10 single point of a molecule in our DFT code, with a search for lower electronic states, 2 runs (2 to 8 atoms): 25 to 26 s each on 8 vCPUs (AMD EPYC, AMD EPYC 9755).", "r²SCAN+rVV10 search for saddles and their ends in our DFT code, with the learned potential PET-MAD choosing the steps (168 atoms): 4,972 s on 16 vCPUs (Intel Xeon).", "rev-vdW-DF2 single point of a molecule in our DFT code, with a search for lower electronic states, 2 runs (2 to 8 atoms): 11 to 14 s each on 8 vCPUs (AMD EPYC).", "RPBE single point of a molecule in our DFT code, with a search for lower electronic states, 2 runs (2 to 8 atoms): 6 to 8 s each on 8 vCPUs (AMD EPYC).", "HSE06-D3(BJ) single point of a molecule in our DFT code, with a search for lower electronic states, 2 runs (2 to 8 atoms): 13 to 14 s each on 8 vCPUs (AMD EPYC).", "ωB97M-V single point of a molecule in our DFT code, with a search for lower electronic states, 2 runs (2 to 8 atoms): 49 to 54 s each on 8 vCPUs (AMD EPYC, Intel Xeon).", "rev-vdW-DF2 single point in our DFT code, with a search for lower electronic states (160 atoms): 206 s on 16 vCPUs (AMD EPYC).", "RPBE single point in our DFT code, with a search for lower electronic states (160 atoms): 254 s on 16 vCPUs (Intel Xeon).", "HSE06-D3(BJ) single point in our DFT code, with a search for lower electronic states (160 atoms): 855 s on 32 vCPUs (AMD EPYC).", "ωB97M-V single point in our DFT code, with a search for lower electronic states (160 atoms): 3,605 s on 32 vCPUs (AMD EPYC).", "rev-vdW-DF2 single points on 4 structures in our DFT code, with a search for lower electronic states (168 atoms): 1,054 s on 16 vCPUs (AMD EPYC).", "RPBE single points on 4 structures in our DFT code, with a search for lower electronic states (168 atoms): 2,834 s on 16 vCPUs (Intel Xeon).", "HSE06-D3(BJ) single points on 4 structures in our DFT code, with a search for lower electronic states (168 atoms): 4,246 s on 32 vCPUs (AMD EPYC).", "ωB97M-V single points on 4 structures in our DFT code, with a search for lower electronic states (168 atoms): 617 s on one H100.", "r²SCAN+rVV10 force constants by finite differences in our DFT code, 5 runs (160 to 168 atoms): 980 to 7,715 s each on 16 vCPUs (AMD EPYC, AMD EPYC 9755, Intel Xeon).", "r²SCAN+rVV10 force constants by finite differences in our DFT code, 2 runs (2 to 8 atoms): 42 to 80 s each on 8 vCPUs (AMD EPYC, Intel Xeon).", "single points of a molecule or a capped cluster in HSE06-D3(BJ), ωB97M-V, r²SCAN+rVV10, in a triple-zeta basis, in our DFT code, 7 runs (2 to 22 atoms): 3 to 28 s each on 8 vCPUs (AMD EPYC, Intel Xeon).", "CCSD(T) of a molecule or a capped cluster in a triple-zeta basis, with MP2 in a quadruple-zeta one, in our DFT code, 5 runs (14 to 22 atoms): 58 to 280 s each on 16 vCPUs (AMD EPYC 9755, Intel Xeon).", "CCSD(T) of a molecule or a capped cluster in a triple-zeta basis, with MP2 in a quadruple-zeta one, in our DFT code, 2 runs (2 to 8 atoms): 4 to 6 s each on 8 vCPUs (AMD EPYC)."]}